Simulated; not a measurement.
{"formula": "C11H14ClNOS", "space_group": "P2_1", "property": "relaxed structure and formation energy", "method": {"name": "r²SCAN+rVV10", "program": "dft", "known_error": "On molecular and organic crystals with hydrogen in our tests, none with a Hubbard U, it put 14 formation energies 0.1 eV per atom below their measured enthalpies, and made volumes 5% too small, on average. Its competing phases and elements may have used any of our builds. Put on one zero, their energies agreed within 0.13 meV per atom in nine of ten, but about one magnetic run in fifty ended in another state."}, "notes": ["The hull is built from a list of measured and predicted phases of these elements, in the same method. Most of those were relaxed by a learned potential and then loosely by DFT, which in a few left the potential's cell as it was.", "The formation energy leaves out zero-point energy, which matters with so much hydrogen.", "The cohesive energy is relative to free atoms, and not to free molecules.", "An organic compound can lie far above the hull and still keep, since its bonds change only over high barriers.", "The groups are judged by their atoms' distances, and leave out bonds to metals.", "A label such as C1 counts that element's sites, in the structure's order.", "The formation energy is relative to graphite, H₂ molecules, O₂ molecules, N₂ molecules, orthorhombic S₈ and Cl₂ molecules.", "Our list of phases has no other structure of this formula, so none was compared.", "In a crystal of molecules, the gap in r²SCAN+rVV10 was typically 35 to 45% narrower than by G₀W₀ in our tests."], "values": {"formation_energy_eV_per_atom": -0.126, "energy_above_hull_meV_per_atom": 220, "cohesive_energy_eV_per_atom": 4.59, "band_gap_eV": 2.67, "gap_is_direct": false, "least_direct_gap_eV": 2.78, "density_g_per_cm3": 1.41, "volume_Å3_per_atom": 9.9, "magnetic_order": "none", "covalent_groups_of_non_metals_per_formula_unit": {"C11H14ClNOS": 1}, "dimensions_of_bonding": 0, "is_polar": true, "nearest_neighbours_Å": {"C–H": 1.08, "C–N": 1.28, "C–C": 1.38, "O–S": 1.48, "C–Cl": 1.73}, "neighbours": {"C1": "1 H at 1.10 Å, 1 N at 1.28 Å and 1 C at 1.45 Å (N–C–C 121°)", "C2, C3 and C11": "3 H at 1.09 Å and 1 C at 1.52 Å", "C4": "3 C (2 at 1.40 and 1 at 1.45 Å)", "C5": "3 C at 1.52 Å and 1 S at 1.87 Å", "C6": "2 C at 1.39 Å (122° apart) and 1 Cl at 1.73 Å", "C7, C8, C9 and C10": "1 H at 1.08 to 1.09 Å and 2 C at 1.38 to 1.40 Å (C–C–C 119 to 121°)", "H1, H2, H3, H4, H5, H6, H7, H8, H9, H10, H11, H12, H13 and H14": "1 C at 1.08 to 1.10 Å", "O": "1 S at 1.48 Å", "N": "1 C at 1.28 Å and 1 S at 1.68 Å (C–N–S 118°)", "S": "1 O at 1.48 Å, 1 N at 1.68 Å and 1 C at 1.87 Å", "Cl": "1 C at 1.73 Å"}, "lowest_mixture_of_other_formulas": [{"formula": "CH4", "space_group": "I-43m", "share_of_atoms": 0.345, "formation_energy_eV_per_atom": -0.258, "structure_is_from": "the Materials Project"}, {"formula": "C", "share_of_atoms": 0.31}, {"formula": "NH4Cl", "space_group": "P-43m", "share_of_atoms": 0.207, "formation_energy_eV_per_atom": -0.706, "structure_is_from": "the Materials Project"}, {"formula": "H2O", "space_group": "R-3", "share_of_atoms": 0.103, "formation_energy_eV_per_atom": -1.067, "structure_is_from": "the Materials Project"}, {"formula": "S", "share_of_atoms": 0.035}], "energy_above_that_mixture_meV_per_atom": 220}, "structure": {"cell": {"a": 5.308, "b": 9.87, "c": 11.183, "beta": 101.49}, "sites": [["C", "2a", 0.0371, -0.02, 0.0736], ["C", "2a", 0.1493, 0.9229, 0.3993], ["C", "2a", 0.1629, 0.1814, 0.3976], ["C", "2a", 0.2045, 0.5, 0.0123], ["C", "2a", 0.3075, 0.0493, 0.391], ["C", "2a", 0.3399, 0.0367, 0.8205], ["C", "2a", 0.2985, 0.3979, 0.096], ["C", "2a", 0.3438, 0.6209, 0.014], ["C", "2a", 0.43, 0.1403, 0.9023], ["C", "2a", 0.4722, 0.9152, 0.8207], ["C", "2a", 0.4439, 0.547, 0.5135], ["H", "2a", -0.0254, 0.1799, 0.3371], ["H", "2a", 0.0342, 0.424, 0.6653], ["H", "2a", 0.1423, 0.8855, 0.0674], ["H", "2a", 0.1112, 0.9161, 0.4917], ["H", "2a", 0.1389, 0.1968, 0.4915], ["H", "2a", 0.2565, 0.8329, 0.3823], ["H", "2a", 0.1916, 0.3042, 0.0969], ["H", "2a", 0.2698, 0.2682, 0.3726], ["H", "2a", 0.2717, 0.6997, 0.9486], ["H", "2a", 0.3266, 0.2351, 0.8977], ["H", "2a", 0.3979, 0.8359, 0.7564], ["H", "2a", 0.3236, 0.635, 0.5215], ["H", "2a", 0.3334, 0.4554, 0.5211], ["H", "2a", 0.508, 0.0492, 0.5772], ["O", "2a", 0.5159, 0.9064, 0.2284], ["N", "2a", 0.1252, 0.0699, 0.154], ["S", "2a", 0.4163, 0.045, 0.2419], ["Cl", "2a", 0.0566, 0.0613, 0.7152]], "relaxed_in": "r²SCAN+rVV10", "before_relaxation": {"source": "a measured one from the Crystallography Open Database", "space_group": "P2_1", "cell": {"a": 5.615, "b": 10.35, "c": 11.29, "beta": 102.9}, "sites": [["C", "2a", 0.0093, 0, 0.0605], ["C", "2a", 0.1202, 0.9388, 0.3757], ["C", "2a", 0.1518, 0.1828, 0.3863], ["C", "2a", 0.2273, 0.5139, 0.0262], ["C", "2a", 0.2805, 0.0553, 0.3731], ["C", "2a", 0.324, 0.0377, 0.8101], ["C", "2a", 0.3332, 0.4095, 0.0954], ["C", "2a", 0.3504, 0.6316, 0.0403], ["C", "2a", 0.4239, 0.1449, 0.8763], ["C", "2a", 0.4435, 0.9204, 0.8237], ["C", "2a", 0.48, 0.545, 0.5302], ["H", "2a", 0.0005, 0.1869, 0.3267], ["H", "2a", 0.0352, 0.452, 0.679], ["H", "2a", 0.0971, 0.924, 0.0594], ["H", "2a", 0.0967, 0.9265, 0.4566], ["H", "2a", 0.1195, 0.188, 0.4662], ["H", "2a", 0.1972, 0.8636, 0.3512], ["H", "2a", 0.2522, 0.3305, 0.0872], ["H", "2a", 0.2545, 0.2536, 0.3745], ["H", "2a", 0.2826, 0.7024, 0.9941], ["H", "2a", 0.3435, 0.224, 0.8658], ["H", "2a", 0.3743, 0.8492, 0.7787], ["H", "2a", 0.3762, 0.6166, 0.5383], ["H", "2a", 0.3991, 0.4657, 0.5411], ["H", "2a", 0.4849, 0.0463, 0.5492], ["O", "2a", 0.4698, 0.9282, 0.2085], ["N", "2a", 0.0998, 0.0872, 0.1371], ["S", "2a", 0.3814, 0.0591, 0.2274], ["Cl", "2a", 0.0427, 0.053, 0.7076]]}}, "measured": ["Measured at an unlisted temperature: a = 5.615 Å, b = 10.350 Å, c = 11.290 Å and β = 102.90° (Chem.Commun., 2013; COD 7109371). The relaxed volume is 10.2% smaller. In the measured cell, the relaxed fractional coordinates put the farthest atom 0.51 Å from its measured place."], "notes_on_the_results": {"notes": ["DFT reaches this structure both by itself and after a learned potential has taken the relaxation's first steps. No distortion of lower symmetry was looked for, except any that an order of spins or orbitals brings, so the crystal may be unstable against one.", "Its volume ends 10% smaller than in the measured structure from which it began. The calculation leaves out thermal and zero-point expansion.", "The strongest bonds, judged by their lengths, form separate C₁₁H₁₄ONSCl groups, and the shortest contact between those is H–H at 2.37 Å. Between atoms other than H it is C–O at 3.05 Å.", "No moments survive from a start with parallel spins.", "The band gap is indirect, from the zone-boundary point k = (0, 0, 0.5) to the zone-boundary point k = (0.5, 0, −0.5). The least direct gap lies at the zone-boundary point k = (0.5, 0, −0.5). Here k is in the reciprocal axes of the conventional cell."]}, "run_times": {"relaxation_and_ground_state": ["The learned potential PET-MAD, first guess at the structure, which DFT may not use (58 atoms): 39 s on 4 vCPUs (AMD EPYC).", "r²SCAN+rVV10 single point, 2 runs (58 atoms, 16 k-points, spin-polarised): 16 to 18 s each on 16 vCPUs.", "r²SCAN+rVV10 relaxation, 3 runs (58 atoms): from 26 s (72 k-points, 2 steps) to 64 s (12 k-points, 14 steps) on 16 vCPUs, summing to 2.0 min.", "r²SCAN+rVV10 single point with band energies, 2 runs (58 atoms, 20 k-points): 11 s (bands at 10 k-points) and 24 s (bands at 55 k-points) on 16 vCPUs (AMD EPYC).", "Together these used 53 vCPU-minutes."]}}